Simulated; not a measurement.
{"formula": "C15H13ClN2O2", "space_group": "P-1", "property": "Bader charges", "method": {"name": "r²SCAN+rVV10, with Bader's analysis of the density", "program": "our DFT code", "known_error": "In our tests on over 100 crystals, our DFT code's and VASP's mean charges of an element differed by 0.01 e in the median, and by about 0.3 e at most, in perchlorates, where our DFT code's match a calculation with all the electrons."}, "notes": ["Sites are numbered by element in the order of the structure's list, and are given only where an element's atoms differ by 0.05 e or more.", "A Bader charge is not an oxidation state: in a salt it's usually smaller, and in an alloy it also counts how the atoms share the space.", "Our own script averages the atoms' charges, and gives any maximum of the density on a bond between two like atoms of a non-metal or metalloid to those atoms.", "The remaining notes are on the crystal's structure and ground state.", "In a crystal of molecules, the gap in r²SCAN+rVV10 was typically 35 to 45% narrower than by G₀W₀ in our tests."], "values": {"mean_charges_e": {"C": 0.2, "H": 0.1, "O": -1.2, "N": -0.83, "Cl": -0.25}, "charges_of_unlike_sites_e": {"C1": -0.05, "C2": 0.01, "C3": 0.66, "C4": 0.54, "C5": -0.04, "C6": -0.04, "C7": -0.04, "C8": -0.03, "C9": -0.02, "C10": 0.04, "C11": 0.01, "C12": -0.03, "C13": 1.54, "C14": 0.44, "C15": 0.0, "H1": 0.05, "H2": 0.11, "H3": 0.51, "H4": 0.07, "H5": 0.1, "H6": 0.05, "H7": 0.08, "H8": 0.04, "H9": 0.09, "H10": 0.05, "H11": 0.03, "H12": 0.06, "H13": 0.08, "O1": -1.24, "O2": -1.16, "N1": -0.9, "N2": -0.77}, "mean_basin_volumes_Å3": {"C": 10.1, "H": 6.0, "O": 15.6, "N": 13.5, "Cl": 30.2}}, "structure": {"cell": {"a": 4.967, "b": 10.791, "c": 12.515, "alpha": 106.13, "beta": 94.62, "gamma": 93.42}, "sites": [["C", "2i", 0.0063, 0.0921, 0.3886], ["C", "2i", 0.052, 0.0995, 0.8166], ["C", "2i", 0.0767, 0.1997, 0.9226], ["C", "2i", 0.1509, 0.0042, 0.2052], ["C", "2i", 0.1785, 0.0996, 0.3081], ["C", "2i", 0.1978, 0.0084, 0.6327], ["C", "2i", 0.2255, 0.1027, 0.7347], ["C", "2i", 0.2687, 0.6971, 0.3355], ["C", "2i", 0.3021, 0.6121, 0.2325], ["C", "2i", 0.3558, 0.4854, 0.6796], ["C", "2i", 0.387, 0.4006, 0.5762], ["C", "2i", 0.4249, 0.6909, 0.4308], ["C", "2i", 0.4728, 0.5697, 0.8884], ["C", "2i", 0.5017, 0.1143, 0.1408], ["C", "2i", 0.4917, 0.5201, 0.2231], ["H", "2i", 0.0341, 0.1656, 0.4687], ["H", "2i", 0.0954, 0.7912, 0.0276], ["H", "2i", 0.1099, 0.3871, 0.0869], ["H", "2i", 0.1224, 0.7686, 0.3409], ["H", "2i", 0.184, 0.6171, 0.1572], ["H", "2i", 0.3342, 0.1789, 0.3252], ["H", "2i", 0.2672, 0.4084, 0.5025], ["H", "2i", 0.3323, 0.0139, 0.5698], ["H", "2i", 0.3811, 0.1824, 0.753], ["H", "2i", 0.3471, 0.8825, 0.7901], ["H", "2i", 0.4017, 0.2042, 0.1589], ["H", "2i", 0.3994, 0.7568, 0.5116], ["H", "2i", 0.4035, 0.8989, 0.9364], ["O", "2i", 0.2503, 0.587, 0.9238], ["O", "2i", 0.3059, 0.0061, 0.122], ["N", "2i", 0.2918, 0.3672, 0.0553], ["N", "2i", 0.2955, 0.276, 0.9554], ["Cl", "2i", 0.1347, 0.6054, 0.6828]], "relaxed_in": "r²SCAN+rVV10", "starting_structure": "a measured one from the Crystallography Open Database"}, "ground_state": {"method": "r²SCAN+rVV10", "program": "our DFT code", "energy_above_hull_meV_per_atom": 284, "magnetic_order": "none"}, "notes_on_the_results": {"notes": ["The remaining notes are on the crystal's structure and ground state.", "Its volume ends 7% smaller and its cell's b ends 6% shorter than in the measured structure from which it began. The calculation leaves out thermal and zero-point expansion."]}, "run_times": {"this_property": ["Our DFT code, r²SCAN+rVV10 single point with Bader charges (66 atoms, 72 k-points): 53 s on 16 vCPUs (AMD EPYC)."]}}